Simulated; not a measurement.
{"material": "amorphous Dy₀.₉Si₀.₁O₁.₅₅ on GaN", "family": "amorphous insulators on GaN and silicon carbide", "design": {"channel": "GaN", "host": "Dy", "guest": "Si", "share": 0.1, "nitrogen": 0}, "what": "one cell of amorphous Dy₀.₉Si₀.₁O₁.₅₅", "formula": "Dy36O62Si4", "method": "Quenched from the melt with the learned potential PET-MAD, which also gave the vibrations, and relaxed with its cell in r²SCAN (our DFT code). The gap with vibrations is from one snapshot, so its difference from the gap at rest is noisy. A gap is at Γ. It passes over one filled level for every 20 anions, and up to as many empty ones that are spread over fewer than ten atoms. The optical permittivity is from r²SCAN in VASP.", "check_against_measurements": {"summary": "Barriers for holes were compared with 18 photoemission values from three groups, mostly of simple oxides on GaN. A change of insulator within one group's values was 0.63 eV off, against 1.03 eV for predicting no change, but among the metal oxides alone it was hardly better than predicting no change. Barriers for electrons failed the same check (1.6 eV off, no better than no change), and oxynitrides, the interface's own dipole and the other properties are unchecked.", "properties": {"barrier for holes": {"bar": "missed, with an error in a change of 0.63 eV, where 0.5 was allowed and predicting no change gives 1.03", "least_change_taken_as_resolved": "0.65 eV"}}, "failed": {"barrier for electrons": "an error in a change of 1.63 eV, against a bar of 0.50 and 1.60 for predicting no change"}}, "known_limit": "Against 12 measured cases on GaN and SiC, ten of this method's conduction edges were within about 0.8 eV, as often high as low. MgO's was about 3 eV too low, and that of an oxide of Al and Ti 1.5 eV too high. So a change in the barrier for electrons between insulators was no better than predicting none. Where our DFT code holds a lanthanide's 4f shell in the core, it uses pslibrary's PAW files with an added f projector. That projector was set by agreement with VASP, so a repeat in VASP isn't wholly independent.", "caveats": ["The learned potential treated Dy as Y. DFT has Dy with its 4f shell in the core, so the edges leave out any 4f levels.", "By our own rule, a cell is partly crystallised if its cations' strongest Bragg peak is over half a perfect crystal's. Glassy ones have 0.15 to 0.4 of it, and some lie between.", "The hybrid's gaps of these glasses can miss those of real films by about 2 eV either way. Silica's is 9.9 eV against a measured 8.9 (Afanas'ev and Stesmans, 2000), and MgO's barriers on GaN are 2.3 eV for holes and 0.1 for electrons, against a measured 1.2 and 2.8 (Supardan and colleagues, 2019)."], "quench_ps": 13.8, "partly_crystallised": false, "density_g_cm3": 7.762, "optical_permittivity_zz": 3.675, "gap_ev": {"r2scan": 3.824, "hse06": 4.842, "dielectric_dependent_pbe0": 5.772, "dielectric_dependent_pbe0_with_vibrations": 5.728}, "cations": {"Dy": {"anions_around": 6.528, "median_bond_angstrom": 2.3}, "Si": {"anions_around": 4.0, "median_bond_angstrom": 1.637}}, "largest_force_left_ev_angstrom": 0.021, "structure_from_learned_potential": {"lattice_angstrom": [[11.565, 0.0, 0.0], [0.0, 11.565, 0.0], [0.0, 0.0, 11.565]], "sites_fractional": [["O", 0.7193, 0.7263, 0.1177], ["Dy", 0.6603, 0.7148, 0.8993], ["Dy", 0.4292, 0.7861, 0.7006], ["O", 0.2182, 0.8386, 0.7435], ["Dy", 0.4315, 0.7247, 0.0617], ["O", 0.9468, 0.5229, 0.0992], ["O", 0.5919, 0.8684, 0.6328], ["Dy", 0.0128, 0.9298, 0.2683], ["O", 0.282, 0.8427, 0.0677], ["O", 0.7386, 0.2478, 0.2798], ["Dy", 0.2418, 0.0308, 0.7339], ["O", 0.5209, 0.3888, 0.9023], ["O", 0.0353, 0.7555, 0.1994], ["O", 0.1827, 0.3535, 0.5569], ["Dy", 0.1319, 0.4624, 0.7301], ["Dy", 0.1636, 0.7581, 0.5732], ["O", 0.0019, 0.834, 0.4443], ["O", 0.7942, 0.6751, 0.6268], ["Dy", 0.596, 0.2033, 0.151], ["O", 0.6577, 0.0909, 0.7624], ["O", 0.3981, 0.7087, 0.8814], ["Dy", 0.0787, 0.2076, 0.9076], ["O", 0.2017, 0.6478, 0.4065], ["Si", 0.9953, 0.9515, 0.5203], ["O", 0.7611, 0.5257, 0.3196], ["O", 0.3276, 0.6168, 0.6415], ["O", 0.5947, 0.0435, 0.2511], ["O", 0.9707, 0.0609, 0.4338], ["O", 0.0694, 0.0749, 0.1383], ["O", 0.1004, 0.1646, 0.726], ["Dy", 0.6043, 0.2856, 0.7428], ["Dy", 0.4068, 0.5294, 0.7949], ["Dy", 0.5345, 0.0315, 0.9044], ["O", 0.4753, 0.9858, 0.4299], ["O", 0.8576, 0.1914, 0.6209], ["O", 0.2754, 0.6025, 0.103], ["O", 0.7872, 0.8474, 0.8437], ["Dy", 0.21, 0.7343, 0.2332], ["O", 0.5579, 0.8603, 0.9988], ["Dy", 0.3586, 0.2597, 0.9289], ["Si", 0.5702, 0.4345, 0.0269], ["O", 0.6962, 0.3779, 0.0558], ["O", 0.5889, 0.6575, 0.4726], ["O", 0.3381, 0.8204, 0.5206], ["O", 0.4568, 0.1821, 0.7915], ["Dy", 0.1185, 0.2481, 0.2165], ["Dy", 0.9077, 0.7084, 0.0732], ["O", 0.2149, 0.5547, 0.8782], ["Dy", 0.8596, 0.4278, 0.9521], ["Dy", 0.8618, 0.3949, 0.2442], ["Dy", 0.0493, 0.2166, 0.5561], ["O", 0.8646, 0.9336, 0.1522], ["Dy", 0.3949, 0.6393, 0.4621], ["Dy", 0.6825, 0.9112, 0.1359], ["O", 0.5092, 0.429, 0.6568], ["Dy", 0.263, 0.0302, 0.1117], ["O", 0.0075, 0.3287, 0.3639], ["O", 0.4414, 0.1254, 0.0481], ["Dy", 0.658, 0.5492, 0.6059], ["Dy", 0.3614, 0.4741, 0.2247], ["O", 0.0208, 0.7387, 0.9285], ["O", 0.2626, 0.1438, 0.2816], ["O", 0.443, 0.6498, 0.261], ["O", 0.9471, 0.2858, 0.097], ["Dy", 0.8267, 0.0209, 0.7723], ["Dy", 0.7294, 0.8188, 0.533], ["O", 0.3521, 0.4503, 0.4137], ["O", 0.7484, 0.3768, 0.5776], ["Dy", 0.5182, 0.046, 0.6194], ["O", 0.0636, 0.6337, 0.6738], ["Dy", 0.9153, 0.7122, 0.7683], ["Dy", 0.2903, 0.0077, 0.425], ["Si", 0.5988, 0.9741, 0.3711], ["Dy", 0.2049, 0.7436, 0.9025], ["Dy", 0.3692, 0.315, 0.5848], ["Dy", 0.1459, 0.4659, 0.4147], ["O", 0.9246, 0.1018, 0.9057], ["O", 0.2035, 0.3019, 0.0404], ["O", 0.6519, 0.8467, 0.3336], ["O", 0.6916, 0.021, 0.467], ["Dy", 0.8793, 0.1102, 0.08], ["O", 0.6898, 0.0863, 0.0368], ["O", 0.1291, 0.9735, 0.5645], ["Dy", 0.6416, 0.6513, 0.2811], ["O", 0.5569, 0.5728, 0.0329], ["O", 0.7905, 0.3391, 0.7922], ["O", 0.3294, 0.1197, 0.5796], ["O", 0.2058, 0.915, 0.2819], ["Dy", 0.1323, 0.4813, 0.0365], ["O", 0.4842, 0.3694, 0.1222], ["O", 0.0336, 0.3963, 0.8838], ["O", 0.3008, 0.3651, 0.7666], ["O", 0.2349, 0.0948, 0.9203], ["Si", 0.8482, 0.3282, 0.6646], ["O", 0.973, 0.3806, 0.6414], ["O", 0.1787, 0.4333, 0.2335], ["Dy", 0.7276, 0.2099, 0.4654], ["O", 0.5707, 0.6401, 0.7512], ["O", 0.5643, 0.2208, 0.5571], ["O", 0.4227, 0.9602, 0.7678], ["O", 0.9004, 0.9237, 0.6221], ["O", 0.8154, 0.6034, 0.8959]]}, "structure_after_r2scan": {"lattice_angstrom": [[11.669, 0.192, 0.118], [0.192, 11.541, 0.095], [0.118, 0.095, 11.052]], "sites_fractional": [["O", 0.7173, 0.7216, 0.1224], ["Dy", 0.6689, 0.7206, 0.8677], ["Dy", 0.4431, 0.7838, 0.6879], ["O", 0.1651, 0.8451, 0.7515], ["Dy", 0.4396, 0.7284, 0.056], ["O", 0.9217, 0.5291, 0.1177], ["O", 0.6152, 0.8656, 0.6856], ["Dy", 0.0153, 0.9354, 0.2594], ["O", 0.2894, 0.8494, 0.0632], ["O", 0.7508, 0.2277, 0.2674], ["Dy", 0.2336, 0.0336, 0.7396], ["O", 0.5265, 0.379, 0.8966], ["O", 0.0408, 0.7598, 0.1882], ["O", 0.1874, 0.3664, 0.5346], ["Dy", 0.1417, 0.4425, 0.7325], ["Dy", 0.1706, 0.7486, 0.5766], ["O", 0.034, 0.8411, 0.4505], ["O", 0.7974, 0.6671, 0.633], ["Dy", 0.5887, 0.2052, 0.1501], ["O", 0.6633, 0.0902, 0.7596], ["O", 0.3966, 0.7123, 0.8695], ["Dy", 0.0738, 0.2145, 0.9311], ["O", 0.2128, 0.634, 0.4055], ["Si", 0.9889, 0.9575, 0.5205], ["O", 0.7363, 0.5186, 0.3635], ["O", 0.3263, 0.6271, 0.6442], ["O", 0.5925, 0.0423, 0.2497], ["O", 0.9333, 0.0474, 0.4191], ["O", 0.0669, 0.0883, 0.1361], ["O", 0.1221, 0.2069, 0.7386], ["Dy", 0.6113, 0.2841, 0.7327], ["Dy", 0.4153, 0.5284, 0.79], ["Dy", 0.5302, 0.0314, 0.9009], ["O", 0.4735, 0.9744, 0.4365], ["O", 0.8818, 0.1789, 0.6299], ["O", 0.2696, 0.6136, 0.0966], ["O", 0.8239, 0.8377, 0.8697], ["Dy", 0.2139, 0.7397, 0.2366], ["O", 0.5656, 0.8568, 0.9866], ["Dy", 0.355, 0.2651, 0.9234], ["Si", 0.5669, 0.4353, 0.0231], ["O", 0.691, 0.3806, 0.0663], ["O", 0.5801, 0.6804, 0.4843], ["O", 0.3285, 0.8287, 0.5223], ["O", 0.4612, 0.1787, 0.783], ["Dy", 0.1108, 0.2637, 0.2267], ["Dy", 0.902, 0.7164, 0.0654], ["O", 0.2273, 0.5445, 0.8739], ["Dy", 0.8546, 0.432, 0.9556], ["Dy", 0.8439, 0.3985, 0.2526], ["Dy", 0.0688, 0.2188, 0.5562], ["O", 0.8651, 0.9345, 0.145], ["Dy", 0.3982, 0.6181, 0.4628], ["Dy", 0.6863, 0.9094, 0.1282], ["O", 0.5177, 0.4318, 0.6374], ["Dy", 0.2635, 0.038, 0.1157], ["O", 0.9838, 0.3313, 0.3742], ["O", 0.4401, 0.1284, 0.0501], ["Dy", 0.6702, 0.537, 0.5796], ["Dy", 0.341, 0.4728, 0.2256], ["O", 0.0369, 0.6749, 0.9323], ["O", 0.252, 0.1515, 0.292], ["O", 0.4413, 0.6489, 0.2553], ["O", 0.9448, 0.2944, 0.1013], ["Dy", 0.8303, 0.0157, 0.7869], ["Dy", 0.7257, 0.8159, 0.5448], ["O", 0.3961, 0.4397, 0.4062], ["O", 0.7529, 0.3516, 0.5731], ["Dy", 0.5174, 0.0507, 0.6213], ["O", 0.0654, 0.6011, 0.6326], ["Dy", 0.9342, 0.6998, 0.7617], ["Dy", 0.2875, 0.0064, 0.4304], ["Si", 0.5961, 0.9683, 0.3724], ["Dy", 0.2108, 0.738, 0.9092], ["Dy", 0.3812, 0.315, 0.5651], ["Dy", 0.086, 0.4907, 0.4405], ["O", 0.9241, 0.11, 0.9129], ["O", 0.2033, 0.3165, 0.0503], ["O", 0.6545, 0.8437, 0.331], ["O", 0.683, 0.0079, 0.4774], ["Dy", 0.8658, 0.1238, 0.0957], ["O", 0.6859, 0.0891, 0.029], ["O", 0.1074, 0.0196, 0.5641], ["Dy", 0.6325, 0.6528, 0.2855], ["O", 0.5566, 0.5738, 0.0102], ["O", 0.794, 0.3338, 0.796], ["O", 0.3259, 0.1226, 0.5795], ["O", 0.2059, 0.9229, 0.2769], ["Dy", 0.1173, 0.5022, 0.039], ["O", 0.4754, 0.3761, 0.1203], ["O", 0.0305, 0.404, 0.8911], ["O", 0.3172, 0.366, 0.7508], ["O", 0.2365, 0.1038, 0.9255], ["Si", 0.8572, 0.317, 0.665], ["O", 0.973, 0.3817, 0.632], ["O", 0.1553, 0.45, 0.2502], ["Dy", 0.754, 0.1824, 0.4625], ["O", 0.5738, 0.6302, 0.7357], ["O", 0.5715, 0.2139, 0.5438], ["O", 0.4077, 0.9556, 0.7651], ["O", 0.8968, 0.9138, 0.6243], ["O", 0.8187, 0.6037, 0.8874]]}, "run_times": ["r²SCAN and HSE06 on the channel's crystal in our DFT code (4 atoms): 11 s on 16 vCPUs (Intel Xeon).", "melt, quench and vibrations of the glass with PET-MAD, 6 runs (102 atoms): 1,871 to 2,344 s each on 4 vCPUs (AMD EPYC, Intel Xeon).", "r²SCAN relaxation of the glass in our DFT code, 6 runs (102 atoms): 235 to 372 s each on 16 vCPUs (AMD EPYC, Intel Xeon).", "levels of the glass in our DFT code, once with HSE06 and twice with dielectric-dependent PBE0, 6 runs (102 atoms): 291 to 630 s each on 16 vCPUs (AMD EPYC, Intel Xeon).", "melt and quench of the insulator on the channel with PET-MAD, 10 runs (279 atoms): 554 to 1,797 s each on 16 vCPUs (AMD EPYC, Intel Xeon).", "r²SCAN relaxation of the stack in our DFT code, 10 runs (369 atoms): 335 to 1,043 s each on 16 vCPUs (Intel Xeon)."]}